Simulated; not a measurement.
{"formula": "NaGa2PaI8", "space_group": "P2/m", "property": "orbital make-up of the electronic states", "method": {"name": "r²SCAN+rVV10, with Löwdin's projections of the states", "program": "our DFT code", "known_error": "In our tests on 61 crystals, our DFT code and VASP agreed within 0.05 eV on a centre and 1 point on a share nine times in ten, but another choice of orbitals often changes a share by 10 to 60% of itself, and typically moves a centre by 0.1 eV, or by 0.3 for an early metal's d and 0.7 for a metal's p."}, "notes": ["Our DFT code projects the states on free atoms' orbitals, made orthogonal by Löwdin's method, and our own script averages over energy, so counts and shares are approximate.", "A shell's centre is the mean energy of the middle 80% of its filled states, over all its element's atoms, and its marks are the means around their 10% and 90% points. Its count includes its share of the bonds, so a formally empty shell has one too.", "Energies are from the valence-band top, and states are counted down to −12 eV, or −17 for Ga 4s, Ga 4p, Pa 6d and I 5p. A shell may have gaps between its marks, so its centre is a mean and needn't be a level. Weight in a distant band can pull a mark far out, and the centre too.", "In reality the 5f states of Pa are much changed by spin–orbit coupling and by correlation, which are left out, so their figures are only a rough guide.", "The shares of the highest filled and the lowest empty state are means over any states that are degenerate with them. Those within 0.3 eV can differ, since a flatter band nearby can outweigh that state.", "The rest of the states lies in shells that aren't named, such as most elements' outer s, or in no orbital, as between the atoms. Most metals' empty p shells aren't projected on, so their neighbours' counts and shares take in part of that weight.", "The d shell of Pa is wide enough to take in part of the neighbours' states, so its weight in the filled states can be too high.", "These states are calculated without spin–orbit coupling, which would split I 5p.", "The remaining notes are on the crystal's structure and ground state.", "Few compounds of Pa have been made, so a missing competing phase is likelier than usual.", "Where empty 5f levels set the gap, that in r²SCAN+rVV10 can be far narrower than a hybrid functional's, and we haven't tested it against measurement.", "With spin–orbit coupling a gap in r²SCAN+rVV10 is usually too narrow, so it needn't be nearer the real one than the gap without."], "values": {"filled_shells": {"Ga 4s": {"electrons_per_atom": 1.9, "centre_eV": -3.67, "lower_mark_eV": -5.8, "upper_mark_eV": -0.3}, "Ga 4p": {"electrons_per_atom": 1.2, "centre_eV": null, "lower_mark_eV": null, "upper_mark_eV": -1.3}, "Pa 6d": {"electrons_per_atom": 2.8, "centre_eV": null, "lower_mark_eV": null, "upper_mark_eV": -2.2}, "Pa 5f": {"electrons_per_atom": 1.7, "centre_eV": -1.93, "lower_mark_eV": -2.8, "upper_mark_eV": -0.4}, "I 5p": {"electrons_per_atom": 5.1, "centre_eV": -2.46, "lower_mark_eV": -3.9, "upper_mark_eV": -1.2}}, "shares_within_0.3_eV_of_the_valence_band_top_percent": {"I 5p": 56, "Ga 4s": 28, "Pa 5f": 8, "Ga 4p": 4, "Pa 6d": 2, "the rest": 3}, "shares_within_0.3_eV_of_the_conduction_band_bottom_percent": {"Pa 5f": 92, "I 5p": 6, "Ga 4p": 1, "the rest": 1}, "shares_of_the_highest_filled_state_percent": {"I 5p": 63, "Ga 4s": 32, "Ga 4p": 3, "Pa 6d": 1, "the rest": 1}, "shares_of_the_lowest_empty_state_percent": {"Pa 5f": 99}}, "structure": {"cell": {"a": 7.093, "b": 8.954, "c": 7.665, "beta": 90.55}, "sites": [["Na", "1a", 0, 0, 0], ["Ga", "2l", 0.5, 0.2293, 0.5], ["Pa", "1b", 0, 0.5, 0], ["I", "2m", 0.2542, 0, 0.342], ["I", "2n", 0.221, 0.5, 0.3231], ["I", "4o", 0.2504, 0.2664, 0.8534]], "relaxed_in": "r²SCAN+rVV10", "starting_structure": "a calculated one from the Alexandria database"}, "ground_state": {"method": "r²SCAN+rVV10", "program": "our DFT code", "energy_above_hull_meV_per_atom": 86, "magnetic_order": "none"}, "notes_on_the_results": {"notes": ["Part of Ga 4p lies far down, among the s bands, which pull its lower mark down to −12.5 eV, and can pull its centre too, which comes out at −4.26 eV, so neither is given as a value.", "Part of Pa 6d lies far down, among the s bands, which pull its lower mark down to −12.8 eV, and can pull its centre too, which comes out at −4.40 eV, so neither is given as a value."]}, "run_times": {"this_property": ["Our DFT code, r²SCAN+rVV10 single point with density of states (12 atoms, 4×4×4 k-mesh, 448-point k-mesh for the density of states): 66 s on 16 vCPUs (Intel Xeon)."]}}